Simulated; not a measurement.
{"formula": "SrCaGe", "space_group": "Pnma", "property": "refractive index and optical absorption", "method": {"name": "r²SCAN by independent particles, moved to HSE06's gap, without excitons, local fields, phonons or spin–orbit coupling", "program": "dft", "known_error": "In our tests on 54 crystals with direct gaps over 1.2 eV, it missed the refractive index measured below the gap by 3% on average, while Abbe numbers were about a quarter too high, and absorption near the edge was often only half the measured."}, "structure": {"cell": {"a": 8.122, "b": 4.95, "c": 9.112}, "sites": [["Sr", "4c", 0.0217, 0.25, 0.1788], ["Ca", "4c", 0.1474, 0.25, 0.5747], ["Ge", "4c", 0.268, 0.25, 0.8953]], "relaxed_in": "r²SCAN", "starting_structure": "a measured one from the Crystallography Open Database"}, "values": {"refractive_index_at_long_wavelengths": 3.54, "electronic_permittivity": 12.5, "refractive_index_at_589_nm": 4.33, "refractive_index_at_589_nm_by_polarisation": {"along a": 4.62, "along b": 3.99, "along c": 4.4}, "birefringence_at_long_wavelengths": 0.023, "birefringence_at_589_nm": 0.627, "abbe_number": null, "onset_of_direct_absorption_at_1_per_μm_eV": 0.91, "onset_above_band_gap_eV": 0.05, "onset_of_direct_absorption_at_10_per_μm_eV": 1.7, "direct_absorption_at_589_nm_per_μm": 50, "efficiency_of_an_ideal_solar_cell_0.5_μm_thick_by_direct_absorption_percent": 27.0}, "ground_state": {"method": "r²SCAN", "program": "dft", "energy_above_hull_meV_per_atom": 0, "magnetic_order": "none"}, "notes_on_the_results": {"notes": ["Every transition is moved up by 0.12 eV, which makes the least direct gap 0.88 eV, as in HSE06. That is also its band gap, to within 0.02 eV.", "The transition across r²SCAN's least direct gap, at Γ, is allowed: its Kane energy 2|p|²/m is 2.1 eV, as a mean over polarisations (0.00 along a, 6.4 along b and 0.00 along c). That is summed over the 2 transitions within about 0.03 eV of the lowest.", "Some polarisation reaches 1 per μm at 0.88 eV, and at 1.62 eV all of them do, a spread of 0.74 eV. By axis, it is first reached at 1.24 eV along a, 0.88 eV along b and 1.62 eV along c.", "Up to 8 eV, the mean ε₂, smoothed, has peaks of 21 at 2.2 eV and 3.5 at 6.3 eV.", "Light of 589 nm lies above the direct gap, so the index there is the real part of a complex one, which we haven't tested and which can change fast with the wavelength. The mean index doesn't rise from 656 nm to 486, where it is 5.04 and 3.28, so it has no Abbe number.", "Sunlight (AM1.5G) offers 52.1 mA/cm² above the band gap of 0.87 eV, of which a film 500 nm thick on a mirror, with no reflection at its front, absorbs 50.5. With only the radiative loss of a perfect absorber with that gap, a film's efficiency would be 27.0%.", "The onsets share the error of HSE06's gap. In our tests on 27 semiconductors to which it gave under 1 eV, HSE06 missed the measured gap by 0.2 eV on average.", "The remaining notes are on the crystal's structure and ground state.", "At its size, the gap in r²SCAN is typically 20 to 40% too narrow, by our tests, and can be under half the real one."]}, "run_times": {"this_property": ["HSE06 single point with band energies (12 atoms, 54 k-points, bands at 3 k-points): 94 s on 16 vCPUs (AMD EPYC).", "r²SCAN single point with independent-particle optics, 2 runs (12 atoms, 90 k-points): 21 s (1 k-point for the optics, 60 empty bands) and 9.4 min (105 empty bands) on 4 vCPUs (AMD EPYC).", "Together these used 64 vCPU-minutes."]}}